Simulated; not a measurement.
{"formula": "Rh2FeSn", "space_group": "Fm-3m", "property": "optical response and colour of a metal", "method": {"name": "r²SCAN", "program": "dft", "known_error": "In our tests on 21 metals, its reflectance near 633 nm missed the measured one by 4 percentage points in the median, but by 19 to 28 in copper, TiN and AuAl₂, and in an earlier test by 38 in VN."}, "notes": ["The spectrum is that of independent particles, without local fields or spin–orbit coupling. The free electrons' damping isn't calculated, but taken as 0.1 eV. The transitions between bands are smeared by 0.1 eV, and their lifetimes, which would smooth peaks and dips, are left out.", "A reflectance is a flat surface's at normal incidence, and the colour is that of its mirror reflection in daylight. They and ε are means over polarisations. The film is free-standing and has that mean ε, and the sunlight is AM1.5G. The sphere is far smaller than the wavelength, and a value for a range is a mean over photon energy. The dip is the lowest clear local minimum from 390 to 750 nm, and its place is only rough.", "These are the figures of the magnetic order that is given, and can change much with that order. The plasma energy and colour can be far off if the moments are false. Its magnetic order, with its orbitals, has less symmetry than the structure, and so adds to any difference between polarisations. Domains, or warmth, would average that part out.", "The lowest plasmon is taken as the first energy at which ε₁ rises through zero with an ε₂ under 2, or under 5 if that zero is sharp. The strongest peak of energy loss can lie far higher. Over 8 eV ε₁ often grazes zero, so the plasmon can be many eV wide, and another zero could have counted. Its energy hasn't been tested against measurement.", "The remaining notes are on the crystal's structure and ground state.", "r²SCAN puts the magnetic metals Cr, Fe and Co too low in energy beside many of their compounds, so one that has been made can seem unstable, most of all where that element is among its competing phases.", "r²SCAN can give a metal moments that are too large, or that the real one lacks, and can choose the wrong order."], "caution": "The crystal's structure or ground state is in some doubt; see the notes after the results.", "structure": {"cell": {"a": 6.215}, "sites": [["Rh", "8c", 0.25, 0.25, 0.25], ["Fe", "4a", 0, 0, 0], ["Sn", "4b", 0.5, 0.5, 0.5]], "relaxed_in": "r²SCAN", "starting_structure": "a calculated one from the Materials Project"}, "values": {"unscreened_plasma_energy_of_free_electrons_eV": 1.44, "lowest_plasmon_eV": 14.08, "interband_onset_eV": null, "reflectance_percent": {"450 nm": 52, "550 nm": 52, "633 nm": 55, "650 nm": 55}, "permittivity_at_633_nm": {"ε1": 5.6, "ε2": 25}, "dip_in_reflectance": {"wavelength_nm": 520, "reflectance_percent": 51}, "interband_ε2": {"0.5 eV": 46, "0.75 eV": 29, "1 eV": 27, "1.25 eV": 26, "1.5 eV": 26, "2 eV": 25, "3 eV": 20, "5 eV": 8.7}, "colour_CIELAB": {"L*": 77, "a*": 2, "b*": 0, "C*": 2}, "sunlight_absorbed_by_an_opaque_piece_percent": 46, "daylight_through_a_10_nm_film_percent": 20, "width_of_hyperbolic_range_eV": null, "absorption_of_a_small_sphere_in_water_um2_per_um3": {"400 to 700 nm": 11, "700 to 1350 nm": 3.7}, "mean_interband_ε2_from_800_to_2500_nm": 29}, "ground_state": {"method": "r²SCAN", "program": "dft", "energy_above_hull_meV_per_atom": 53, "magnetic_order": "antiferromagnetic"}, "notes_on_the_results": {"notes": ["The mean ε₁ first rises through zero at 4.25 eV, but with an ε₂ of 7.8 that is too damped to count as a plasmon. The lowest zero that is sharp, or has little loss, is the plasmon at 14.08 eV.", "Up to 8 eV, the mean ε₂ of the transitions between bands has a local peak of 7.7 at 7.4 eV. It is already over 1 at 0.3 eV, the lowest energy that is looked at, so no onset is given. A clear window, in which it stays under 1 just above the plasmon, is looked for only where the plasmon lies under 5 eV.", "The absorption of a small sphere of it in water has no strong, clear peak between 0.5 and 5 eV, but rises to 51 μm² per μm³ by 5 eV. The sphere's plasmon needs ε₁ near −3.5 and a small ε₂.", "From 6.03 eV to 6.25 eV, ε₁ is negative for one polarisation and positive for another, and that is the widest of several such stretches. But to count as hyperbolic it has to be larger in size than ε₂ in both, and no such range is 0.05 eV wide. Within that stretch it comes nearest at 6.12 eV, where ε is −0.32 + 6.4i at 55° from a and 0.32 + 6.4i at 37° from c.", "The order of its spins splits polarisations that the structure makes alike, so its contrast between polarisations and any hyperbolic range may owe something to that order, and aren't given as values.", "The remaining notes are on the crystal's structure and ground state.", "The crystal lies 53 meV per atom above another structure of this formula, one from the Materials Project in space group I4/mmm.", "In its magnetic order, a distortion strains the crystal by up to 1.0% and shifts atoms by up to 0.04 Å, which is averaged out in the structure that is given."]}, "run_times": {"this_property": ["r²SCAN single point with independent-particle optics (8 atoms, 2,048 k-points, 132 bands, k·p interpolation between the k-points, spin-polarised): 58 s on 16 vCPUs (AMD EPYC)."]}}